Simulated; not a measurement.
{"formula": "U3Si", "space_group": "I4/mcm", "property": "relaxed structure and ground state", "method": {"name": "PBE+D3", "program": "dft", "in_general": "The crystal is relaxed with density functional theory in a plane-wave PAW code, using PBE+D3, with spin. That is PBE, a GGA functional, with the D3(BJ) correction for dispersion forces. DFT starts from a learned potential's guess (PET-MAD or PET-OMat) where that lies near the starting structure, and from the starting structure too where the guess goes far. A few collinear magnetic orders are tried wherever a moment survives, and the relaxation keeps the starting symmetry unless such an order lowers it. All this is at 0 K, for perfectly ordered crystals, without zero-point energy, spin–orbit coupling or a Hubbard U.", "caveats": ["Spin–orbit coupling, which is left out, splits the 5f bands of uranium, and DFT can miss strong correlation in them, so the real states at the Fermi level may be quite different."]}, "notes": ["Uranium has no stable isotope, so this crystal is radioactive."], "structure": {"cell": {"a": 5.914, "c": 8.431}, "sites": [["U", "4b", 0, 0.5, 0.25], ["U", "8h", 0.2208, 0.7208, 0], ["Si", "4a", 0, 0, 0.25]], "relaxed_in": "PBE+D3", "starting_structure": "a measured one from the Crystallography Open Database", "before_relaxation": {"space_group": "I4/mcm", "cell": {"a": 6.033, "c": 8.69}, "sites": [["U", "4b", 0, 0.5, 0.25], ["U", "8h", 0.226, 0.726, 0], ["Si", "4a", 0, 0, 0.25]]}}, "values": {"volume_Å3_per_atom": 18.43, "density_g_per_cm3": 16.72, "formation_energy_eV_per_atom": -0.262, "band_gap_eV": 0.0, "magnetic_order": "none"}, "measured": ["Measured at an unlisted temperature: a = 6.033 Å and c = 8.690 Å (Kimmel and Nadiv, Acta Crystallographica B 31, 1351, 1975; COD 2106537). The relaxed volume is 6.8% smaller. In the measured cell, the relaxed fractional coordinates put every atom within 0.05 Å of its measured place."], "notes_on_the_results": {"notes": ["Relaxed U₃Si: space group I4/mcm, 8 atoms in the primitive cell, 18.43 Å³ per atom, 16.72 g/cm³", "Neighbours: U1 has 8 U (4 at 2.80 and 4 at 3.15 Å) and 4 Si at 2.96 Å [cuboctahedron]. U2 has 8 U (2 at 2.80, 4 at 2.98 and 2 at 3.15 Å) and 4 Si at 2.98 Å [cuboctahedron]. Si has 12 U (4 at 2.96 and 8 at 2.98 Å) [cuboctahedron].", "Formation energy: −0.262 eV per atom, from α-U (space group Cmcm) and Si (space group Fd-3m).", "Magnetism: no moments. No lower state came from starting with parallel or opposed spins.", "Band gap (PBE+D3): none, so it is a metal. The density of states at the Fermi level, averaged over about 0.1 eV, is 2.06 per eV per atom. Spin–orbit coupling, which is left out, splits the 5f bands of uranium, and DFT can miss strong correlation in them, so the real states at the Fermi level may be quite different."]}, "run_times": {"this_calculation": ["PBE+D3 single point, 12 runs: from 5 s (8 atoms, 6×6×6 k-mesh, light settings) to 1.8 min (8 atoms, 6×6×6 k-mesh, spin-polarised, light settings) on 4 vCPUs, summing to 7.7 min.", "PBE+D3 relaxation (8 atoms, 7×7×7 k-mesh, 7 steps): 66 s on 4 vCPUs (Intel Xeon).", "PBE+D3 single point with band energies (8 atoms, 7×7×7 k-mesh, bands at 145 k-points): 36 s on 4 vCPUs (Intel Xeon).", "s-dftd3, D3 dispersion energies at several volumes (8 atoms): 1 s on 4 vCPUs (AMD EPYC).", "Together these used 38 vCPU-minutes."]}}